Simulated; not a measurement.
{"formula": "SrTiO3", "space_group": "I4/mcm", "property": "point defect", "of": {"defect": "interstitial Sr"}, "method": {"name": "r²SCAN supercell at one k-point, searched from several starting structures in PBEsol, corrected for its size, and set against HSE06's band edges", "program": "VASP 6.6.1, with our DFT code for the band edges and the permittivity, and pydefect 0.10.1 for the correction", "known_error": "This sort of defect wasn't checked systematically, but donors' levels deeper than 0.1 eV were 0.4 eV from measured ones on average, and anion vacancies' 0.6 eV; formation energies were 0.5 eV off for Schottky and Frenkel pairs, nearly all in halides, and a like calculation of neutral oxygen vacancies was 0.8 eV off."}, "notes": ["O₂ is taken as no richer than at 1000 K and 1 bar, and all else is at 0 K.", "Only its likeliest places were calculated, so a lower one may have been missed. Only the nearest neighbours are listed, so longer bonds may be left out. In such a compound of Ti, HSE06's gap may be too wide as well as too narrow, and the levels' depths err with it. The edges' error also passes into the formation energies of charged states, and of those with a shallow or localised carrier.", "The remaining notes are on the crystal's structure and ground state.", "The gap in r²SCAN is typically 20 to 30% too narrow, by our tests."], "caution": "Some of these results are doubtful; see the notes after them.", "values": {"host_band_gap_eV": 3.39, "stable_charges": null, "transition_levels": [{"charges": "+2/+1", "above_valence_band_eV": 3.38, "below_conduction_band_eV": 0.0, "kind": "shallow donor"}, {"charges": "+1/0", "above_valence_band_eV": 3.38, "below_conduction_band_eV": 0.0, "kind": "shallow donor"}], "formation_energy_with_fermi_level_at_valence_band_top_eV": {"+2": 0.09, "+1": 3.47, "0": 6.86}, "formation_energy_with_fermi_level_in_mid_gap_eV": 3.47, "growth_for_these_energies": {"favours_the_defect": "most", "chemical_potentials_from_elements_at_0_K_eV": {"Sr": -0.82}, "in_equilibrium_with": ["solid Sr₄Ti₃O₁₀ from the Materials Project", "solid Ti₂O from the Materials Project"]}, "opposite_growth": {"chemical_potentials_from_elements_at_0_K_eV": {"Sr": -6.19}, "in_equilibrium_with": ["O₂ gas at 1000 K and 1 bar", "solid TiO₂ from the Materials Project"], "adds_to_formation_energy_eV": 5.37}}, "structure": {"cell": {"a": 5.518, "c": 7.827}, "sites": [["Sr", "4b", 0, 0.5, 0.25], ["Ti", "4c", 0, 0, 0], ["O", "4a", 0, 0, 0.25], ["O", "8h", 0.2333, 0.7333, 0]], "relaxed_in": "r²SCAN", "starting_structure": "a calculated one from the Materials Project"}, "ground_state": {"method": "r²SCAN", "program": "our DFT code", "energy_above_hull_meV_per_atom": 0, "magnetic_order": "none"}, "notes_on_the_results": {"notes": ["By its imaginary polar vibration the perfect crystal would distort at 0 K, and these numbers are for the undistorted form.", "Charges from +2 to 0 were calculated, in a supercell of 60 atoms whose images lie 9.6 Å apart. There, at one mean-value k-point, away from Γ, VASP relaxed six defect structures with PBEsol, and then, with r²SCAN, the best at each charge that the defect held. A relaxation stops, often at its first step in the second functional, once it is predicted to gain under 4 meV more in the first or 8 meV in the second, and that gain is counted. One that runs out of steps may have up to 50 meV left. The size correction (after Kumagai and Oba) uses a static permittivity taken as over 200. In our DFT code's perturbation theory with r²SCAN a polar vibration is imaginary, at 88i cm⁻¹, so the crystal has no static permittivity of its own, and that vibration is taken as real and very soft.", "Aligned by the mean electrostatic potential, HSE06's valence-band top lies 0.70 eV below r²SCAN's, and its conduction-band bottom 0.40 eV above r²SCAN's, whose gap is 2.29 eV with the supercell's settings. Unless it is said below, a deep level stays put while those edges move, so its depth changes by that edge's shift.", "The level (+2/+1) is shallow: no deeper state of its electron was found by a search that began in PBEsol, and a hydrogen-like model with a calculated band mass of 0.84 free-electron masses binds it by under 0.01 eV. The level (+1/0) is shallow: no deeper state of its electron was found by a search that began in PBEsol, and a hydrogen-like model with a calculated band mass of 0.84 free-electron masses binds it by under 0.01 eV.", "At a charge of +2, it has 6 O at 2.26 to 2.71 Å and 1 Sr at 2.43 Å, and one Sr atom has moved 1.2 Å away from it.", "From its element at 0 K, whatever else that would form, it costs 0.82 eV less.", "No run was made at a negative charge, since the search stops where PBEsol shows no level of the defect's own for more electrons, so such a state isn't ruled out.", "A separate search, for the crystal's doping limits, found this defect lower, with a formation energy at the valence-band top of −0.61 eV at a charge of +3. So which charges are stable isn't settled, nor is any level or energy that this undercuts.", "These numbers aren't settled, and are only for information. The charges that came out stable are +2, +1 and 0."]}, "run_times": {"this_property": ["Our DFT code, r²SCAN single point, 2 runs (10 atoms): 5 s (75 k-points) and 8 s (7×7×7 k-mesh) on 4 vCPUs (AMD EPYC).", "Our DFT code, HSE06 single point with band energies (10 atoms, 75 k-points, bands at 3 k-points): 20 s on 16 vCPUs (AMD EPYC).", "Our DFT code, r²SCAN single point with band energies (10 atoms, 6×6×6 k-mesh, bands at 4 k-points): 7 s on 4 vCPUs (AMD EPYC).", "Our DFT code, r²SCAN DFPT Γ-point phonons, permittivity and Born charges with their ground state (10 atoms, 5×5×5 k-mesh, further k-points of its own for the field's response): 16 s on 16 vCPUs (AMD EPYC).", "pydefect, finite-size charge corrections, 6 runs: 2 to 3 s each on 4 vCPUs (AMD EPYC), summing to 13 s.", "Its runs, timed or not, include those on the perfect crystal, and any on an element, but not those behind its hull of competing phases."]}}